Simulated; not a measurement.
{"formula": "Tl4YAc3S8", "space_group": "R-3m", "property": "relaxed structure and formation energy", "method": {"name": "r²SCAN+rVV10", "program": "our DFT code", "known_error": "On compounds with a large volume per atom in our tests, it missed measured formation enthalpies by 0.06 eV per atom and volumes by 1.7% on average."}, "notes": ["A learned potential took the relaxation's first steps, and DFT finished it. No distortion of lower symmetry was looked for, except any that an order of spins or orbitals brings, so the crystal may be unstable against one.", "The values with spin–orbit coupling rest on a further run, with no atom moved. All the others leave it out. In our tests on six compounds, our DFT code and VASP differed by 0.01 eV per atom on average in the coupling's effect on the formation energy.", "The hull is built from a list of measured and predicted phases of these elements, in the same method. Most of those were relaxed by a learned potential and then loosely by DFT, which in a few left the potential's cell as it was.", "In our tests the cohesive energies of 22 transition metals missed by 0.4 eV per atom on average, and a compound carries its elements' errors in proportion.", "Without spin–orbit coupling, which lowers free atoms of Tl, Pb, Bi and Po, the cohesive energy is too high.", "A label such as Tl1 counts that element's sites, in the structure's order.", "Our list of phases has no other structure of this formula, so none was compared.", "Actinium has no stable isotope, so this crystal is radioactive.", "The gap in r²SCAN+rVV10 is typically 20 to 30% too narrow, by our tests.", "With spin–orbit coupling a gap in r²SCAN+rVV10 is usually too narrow, so it needn't be nearer the real one than the gap without."], "caution": "Some of these results are doubtful; see the notes after them.", "structure": {"cell": {"a": 8.612, "c": 22.105}, "sites": [["Tl", "3a", 0, 0, 0], ["Tl", "9e", 0.5, 0, 0], ["Y", "3b", 0, 0, 0.5], ["Ac", "9d", 0.5, 0, 0.5], ["S", "6c", 0, 0, 0.2392], ["S", "18h", 0.1575, 0.8425, 0.5694]], "relaxed_in": "r²SCAN+rVV10", "before_relaxation": {"source": "a calculated one from the Alexandria database", "space_group": "R-3m", "cell": {"a": 8.672, "c": 22.392}, "sites": [["Tl", "3a", 0, 0, 0], ["Tl", "9e", 0.5, 0, 0], ["Y", "3b", 0, 0, 0.5], ["Ac", "9d", 0.5, 0, 0.5], ["S", "6c", 0, 0, 0.2378], ["S", "18h", 0.158, 0.842, 0.5684]]}}, "values": {"formation_energy_eV_per_atom": -1.707, "energy_above_hull_meV_per_atom": 54, "cohesive_energy_eV_per_atom": 4.82, "band_gap_eV": 2.08, "density_g_per_cm3": 6.47, "volume_Å3_per_atom": 29.58, "magnetic_order": "none", "formation_energy_with_spin_orbit_eV_per_atom": -1.666, "band_gap_with_spin_orbit_eV": 1.97, "dimensions_of_bonding": 3, "is_polar": false, "nearest_neighbours_Å": {"Y–S": 2.81, "Ac–S": 2.96, "Tl–S": 3.24}, "neighbours": {"Tl1": "6 S at 3.39 Å [TlS₆ octahedron, angles 84 to 96°]", "Tl2": "6 S at 3.24 Å [TlS₆ octahedron, angles 78 to 102°]", "Y": "6 S at 2.81 Å [YS₆ octahedron]", "Ac": "6 S (2 at 2.96 and 4 at 2.98 Å) [AcS₆ octahedron, angles 81 to 99°]", "S1": "3 Ac at 2.96 Å and 3 Tl at 3.24 Å", "S2": "1 Y at 2.81 Å, 2 Ac at 2.98 Å and 3 Tl (2 at 3.24 and 1 at 3.39 Å)"}, "lowest_mixture_of_other_formulas": [{"formula": "TlAc5S8", "space_group": "I-4", "share_of_atoms": 0.525, "formation_energy_eV_per_atom": -2.343, "structure_is_by_analogy": true}, {"formula": "Tl3YS3", "space_group": "P2_1/m", "share_of_atoms": 0.438, "formation_energy_eV_per_atom": -1.178, "structure_is_from": "Alexandria"}, {"formula": "Tl2S", "space_group": "P3", "share_of_atoms": 0.037, "formation_energy_eV_per_atom": -0.418, "structure_is_from": "the Materials Project"}], "energy_above_that_mixture_meV_per_atom": 54}, "notes_on_the_results": {"notes": ["Through its 6 S, Tl1 shares edges with 6 Tl and 6 Ac, and corners with 6 Y. Through its 6 S, Tl2 shares edges with 6 Tl, 2 Y and 4 Ac, and corners with 6 Ac. Through its 6 S, Y shares edges with 6 Tl and 6 Ac, and corners with 6 Tl. Through its 6 S, Ac shares edges with 6 Tl, 2 Y and 4 Ac, and corners with 6 Tl.", "The formation energy is relative to hcp Tl, hcp Y (ferromagnetic in r²SCAN+rVV10, unlike the real metal; the moments lower that metal by about 40 meV per Y atom), fcc Ac and orthorhombic S₈.", "No moments survive from a start with parallel spins.", "Whether the band gap is direct is left open, since the calculated cell is nearly 4 copies of a smaller one, whose bands it folds together."]}, "run_times": {"relaxation_and_ground_state": ["The learned potential PET-MAD, first guess at the structure, which DFT may not use (16 atoms): 11 s on 4 vCPUs (AMD EPYC).", "Our DFT code, r²SCAN+rVV10 single point, 2 runs (16 atoms): 42 s (16 k-points) and 1.8 min (25 k-points, spin-polarised) on 4 vCPUs (Intel Xeon).", "Our DFT code, r²SCAN+rVV10 relaxation, 2 runs (16 atoms): 33 s (108 k-points, 2 steps) and 91 s (25 k-points, 8 steps) on 16 vCPUs (Intel Xeon).", "Our DFT code, r²SCAN+rVV10 single point with band energies (16 atoms, 25 k-points, bands at 36 k-points): 20 s on 16 vCPUs (Intel Xeon).", "Our DFT code, r²SCAN+rVV10 single point with band energies (16 atoms, 25 k-points, bands at 15 k-points): 56 s on 4 vCPUs (Intel Xeon).", "Our DFT code, r²SCAN+rVV10+SOC single point with band energies, 2 runs (16 atoms, 16 k-points): 40 s (bands at 7 k-points) and 19 min (with a search for the band edges over many further k-points) on 16 vCPUs.", "Together these used 6.1 vCPU-hours."]}}